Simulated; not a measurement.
{"formula": "Zn2MnSiO4(OH)2", "space_group": "P2_1/c", "property": "altermagnetism and spin splitting", "method": {"name": "r²SCAN+U (U = 1.7 eV on Mn)", "program": "dft", "known_error": "Its classing of a given order agreed with a second analysis for all 137 antiferromagnets in our tests, and r²SCAN overstated the largest splitting by 40% in the one metal that we set against photoemission (Yang et al., arXiv:2405.12575)."}, "notes": ["These values belong to the calculated collinear order, which may well not be the real one, and another order would have others.", "The remaining notes are on the crystal's structure and ground state.", "In our tests on oxides of divalent Mn or Ni, the gap in r²SCAN with a U was mostly too narrow, by up to 1.8 eV.", "r²SCAN+U can choose the wrong magnetic order, or give one to a crystal that really has none."], "caution": "Some of these results are doubtful; see the notes after them.", "values": {"is_altermagnet": true, "largest_spin_moment_within_a_sphere_μB": 4.27, "wave_type": "d", "mean_splitting_in_the_top_1_eV_of_filled_states_eV": 0.016, "mean_splitting_in_the_bottom_1_eV_of_empty_states_eV": 0.009, "largest_splitting_in_those_filled_states_eV": 0.09, "is_clearly_below_other_sorts_of_order": false, "best_other_order_less_best_altermagnet_meV_per_magnetic_atom": 0.0}, "structure": {"cell": {"a": 11.755, "b": 5.297, "c": 8.177, "beta": 95.6}, "sites": [["Zn", "4e", 0.0801, 0.0649, 0.271], ["Zn", "4e", 0.2498, 0.0609, 0.6062], ["Mn", "4e", 0.4522, 0.7427, 0.3928], ["H", "4e", 0.3632, 0.2798, 0.9075], ["H", "4e", 0.3662, -0.0204, 0.1449], ["Si", "4e", 0.1704, 0.565, 0.4307], ["O", "4e", 0.0646, 0.0744, 0.8203], ["O", "4e", 0.139, 0.6391, 0.96], ["O", "4e", 0.1932, 0.0801, 0.1075], ["O", "4e", 0.2842, 0.5381, 0.3323], ["O", "4e", 0.3843, 0.0901, 0.4885], ["O", "4e", 0.4432, 0.5873, 0.6504]], "relaxed_in": "r²SCAN+U (U = 1.7 eV on Mn)", "starting_structure": "a measured one from the Crystallography Open Database"}, "ground_state": {"method": "r²SCAN+U", "program": "dft", "energy_above_hull_meV_per_atom": 0, "magnetic_order": "antiferromagnetic"}, "notes_on_the_results": {"notes": ["In the calculated order, spins are parallel out to 3.37 Å, and opposed in all of the Mn–Mn pairs at 3.77 Å and in all at 4.09 Å. The real crystal's pattern can be another.", "It is an altermagnet, of d-wave type. No translation or inversion takes one spin's atoms to the other's, but a twofold screw rotation does. So the two spins' bands are split, with a sign that changes across two surfaces through Γ. Of the orders that were searched, the best that isn't an altermagnet lies within 0.5 meV per Mn of it, which is too close to rank. That compares the best order of each sort on the structure and k-points of the search's rougher runs, and so leaves out what each gains by relaxing. The two oppose about the same shares of the near pairs of spins, so a list of orders by those shares may show them as one. An order that alternates from cell to cell is no altermagnet. For each of the 7 distinct ways to double the cell, the one that is most like this order was also run, with no atom moved from this order's own relaxed structure. The lowest of those, which alternates across the (100) planes, lies within 0.5 meV per Mn of it, which is too close to rank. The energy that is given for the best other order counts the lowest of the doubled cells too.", "The splittings leave out spin–orbit coupling, and are between each band and the same band of the other spin at its k-point. A mean splitting is over a mesh of 251 k-points that is skewed to keep off the planes where symmetry allows no splitting. The largest splitting found in the top 1 eV of the filled states is 0.090 eV, between −0.13 and −0.04 eV from the valence top, at a point near k = (0.31, 0.3, −0.25). Bands are paired in order of energy, which understates a splitting where they cross. Here k is in the reciprocal axes of the conventional cell."]}, "run_times": {"this_property": ["r²SCAN+U single point with band energies (48 atoms, 80 k-points, bands at 125 k-points, spin-polarised): 1.8 min on 16 vCPUs (AMD EPYC).", "r²SCAN+U single point, 8 runs (spin-polarised): from 43 s (48 atoms, 64 k-points) to 1.8 min (96 atoms, 32 k-points) on 16 vCPUs (AMD EPYC), summing to 9.8 min.", "Together these used 3.1 vCPU-hours."]}}